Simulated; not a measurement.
{"property": "core-level binding energies and their shifts (XPS)", "surface": "α-quartz SiO₂(0001) with 9.7 geminal silanols per nm²", "species": "What this step leaves on the surface.", "step": "First ligand exchange, on α-quartz SiO₂(0001) with 9.7 geminal silanols per nm²: SiH₃(NiPr₂) binds at O–H and loses NiPr₂ as HNiPr₂", "equation": "O–H* + SiH₃(NiPr₂) → O–SiH₃* + HNiPr₂", "notation": "A star marks what is bound to the surface. NiPr₂ is diisopropylamido.", "molecules": ["SiH₃(NiPr₂), (diisopropylamino)silane (DIPAS)", "HNiPr₂, diisopropylamine"], "structure_from": "r²SCAN+rVV10 in our DFT code relaxed it, after a search with a learned potential. In that functional the step's energy is -0.60 eV, where a negative one is downhill. That doesn't show that the step occurs, and the product may have lower forms.", "series": ["Core levels after a step on several surfaces: SiH₃(NiPr₂) binds at X–H and loses NiPr₂ as HNiPr₂, changing the surface"], "slab": "The slab was cut from the bulk crystal, with five planes of Si. Its lowest layers are held at the bulk's places, and their cut bonds are capped with OH. Its top was annealed with the learned potential PET-MAD-S 1.6, and r²SCAN+rVV10 then chose among several forms. Here its cell has 36 Si, 84 O and 30 H in all, on 1.44 nm², which makes 0.70 of the added species per nm².", "definition": "A binding energy is the energy that takes one electron out of that atom's core shell, with the other electrons relaxed and the nuclei held, as in the main line of an X-ray photoelectron spectrum (XPS). It counts from the clean face's vacuum level, with the substrate's own lines held where they are on the clean face, as spectra are aligned in practice. A measured spectrum counts from the sample's Fermi level, and so lies several eV lower, so it's the distances between the lines here, the substrate's included, that compare with one. A shift is this line less the other, so that a positive one is a higher binding energy. Its initial-state part is the change in the depth of the shell's Kohn–Sham level without a hole, and its final-state part is the rest, which is negative where the hole is better screened. Satellites, multiplets and vibrations are left out.", "method": "Plane-wave PAW DFT in VASP 6.6.1, in r²SCAN, HSE06 and PBEsol, all on that one structure, with a cutoff of 450 eV, real-space projectors, Gaussian smearing of 0.05 eV, the Γ point, and the Coulomb kernel cut off across the vacuum. The PAW files are Si_GW, O and H. Each energy is the difference of two self-consistent total energies, with and without the hole (ΔSCF). The hole is spherical and has no spin, and the rest of the core is frozen. The runs have no spin. The electron leaves the slab. Our own classical correction turns the thin slab, with a hole in every cell, into a thick solid with one hole. It treats the hole as a charge in a layered dielectric (after Komsa and Pasquarello, Phys. Rev. Lett. 110, 095505, 2013), whose permittivity is the slab's own answer to a field in r²SCAN. With a hole the bands' fillings are held, with few or no empty bands, so VASP's warnings of too few bands and of their order are expected. The energy is minimised until a step gains under 3 meV, or for at most 16 steps (twice, if those still gain over 30), in PBEsol from the ground state's orbitals, and then in each other functional from the last one's. That aims at the state which grows out of the ground state, though where the hole pulls an empty level down, electrons can drift into it. Charges are Bader's, from critic2, and count the hole's own. They're only a rough guide to a shift, since a hole makes its atom's basin swell, and the border between two atoms of one element moves easily. So a species' gain of Bader electrons overstates what the hole draws from the slab, most of all where its atom is bonded to the surface. A bond here is a distance within about 0.4 Å of the sum of two covalent radii. For H that is 0.3 Å, so a line's fragment may be named without an H that bridges to the surface.", "scale": "The calculation gives only differences, so each functional is made to match one measured line of each element, which no shift depends on: Si 2p3/2 at 107.1 eV in SiH4 gas (our estimate from the 107.3 eV that Ozaki et al., 2016 give for Si 2p, which we take for the doublet's centre); O 1s at 539.9 eV in H2O gas (as given by Ozaki et al., 2016).", "known_errors": "Our lab check was on OH, water and small molecules on oxides, half of them on TiO₂. r²SCAN missed 14 measured shifts between two lines of one element in one sample by 0.30 eV on average, or 11% of their mean size (HSE06 by 0.31 eV and PBEsol by 0.29 eV), and by 1.1 at most, and had the right sign in 14 of the 14 of 0.2 eV or more. It missed 4 distances between lines of unlike elements by 0.34 eV on average, or 0.16% (HSE06 by 0.26 eV and PBEsol by 0.53 eV), and by 0.5 at most. That met our own marks. It had no case like this one, with such a species on this sort of substrate, so these values' errors may be larger. On the molecules by which we chose the PAW files, r²SCAN's shifts differed on average from those of all-electron PySCF, whose whole core relaxes, by 0.18 eV for Si (7%; 6 molecules; 0.11 eV in the final-state part alone) and 0.03 eV for O (2%; 8 molecules; 0.05 eV in the final-state part alone). In tests on a few insulators and semiconductors, a line moved by 0.03 eV on average and 0.16 at most with the holes twice as far apart, at the same coverage (21 holes, in PBEsol); by 0.03 eV on average and 0.10 at most with a thicker slab (9 holes, in PBEsol); by 0.01 eV on average and 0.08 at most with a finer k-mesh (15 holes, in PBEsol); by 0.03 eV on average and 0.13 at most with a cutoff of 600 eV and exact projectors (9 holes, in r²SCAN). Between our thin slabs of one compound, the distance of the substrate's own lines from each other varies by up to about 0.4 eV (0.7 in SrTiO₃). No shift of a surface species from a free molecule was checked against measurements, and such a one also has the error of the face's vacuum level. The lines are for this coverage, and include the field of the species in the other cells. In three PBEsol tests outside metals, a quarter of the coverage moved a line by 0.14 to 0.37 eV, or 14 to 27% of the species' change to the vacuum level. A line also depends on its structure: bonds 0.02 Å shorter moved one molecule's Hf 4f by 0.22 eV.", "substrate": {"about": "Its own lines are of a hole on one atom near the clean slab's middle, which is only 5 Å under its outermost atoms, moved by their initial-state shifts to the mean of that element's atoms there.", "binding_energy_eV": {"Si 2p3/2": {"r²SCAN": 108.69, "HSE06": 108.74, "PBEsol": 108.44}, "O 1s": {"r²SCAN": 538.0, "HSE06": 537.98, "PBEsol": 537.98}}, "electronic_permittivity_in_the_slab's_middle_in_r²SCAN": 2.4, "change_of_the_vacuum_level_from_the_clean_face's_in_r²SCAN_eV": -0.13}, "lines": [{"line": "Si 2p3/2", "atom": "Si1", "which_is": "Si in SiH3, bonded to 3 H, and to O of the surface", "atoms_like_it_with_itself": 1, "bond_lengths_ang": {"H": [1.48, 1.48, 1.48], "surface O": [1.66]}, "height_over_the_clean_face's_outermost_heavy_atom_ang": 1.6, "binding_energy_eV": {"r²SCAN": 107.37, "HSE06": 107.39, "PBEsol": 107.26}, "shifts": [{"from": "the substrate's own line", "eV": {"r²SCAN": -1.32, "HSE06": -1.35, "PBEsol": -1.17}, "initial-state_part_in_r²SCAN_eV": -1.45, "final-state_part_in_r²SCAN_eV": 0.13}, {"from": "free SiH3(NiPr2)'s Si bonded to 3 H and N", "eV": {"r²SCAN": 0.95, "HSE06": 0.95, "PBEsol": 0.88}, "initial-state_part_in_r²SCAN_eV": 1.29, "final-state_part_in_r²SCAN_eV": -0.34}], "in_r²SCAN": {"bader_charge_without_and_with_the_hole_e": [2.79, 2.18], "species'_gain_of_bader_electrons_with_the_hole": 0.24, "correction_for_the_hole's_images_already_included_eV": 2.57}}, {"line": "O 1s", "atom": "O2", "which_is": "surface O bonded to Si, and to Si of the species", "atoms_like_it_with_itself": 1, "bond_lengths_ang": {"Si": [1.63], "species Si": [1.66]}, "hydrogen_bonds": ["accepted from O, 1.83 Å from the H"], "height_over_the_clean_face's_outermost_heavy_atom_ang": 0.1, "binding_energy_eV": {"r²SCAN": 538.15, "HSE06": 538.1, "PBEsol": 538.17}, "shifts": [{"from": "the substrate's own line", "eV": {"r²SCAN": 0.15, "HSE06": 0.12, "PBEsol": 0.19}, "initial-state_part_in_r²SCAN_eV": 0.1, "final-state_part_in_r²SCAN_eV": 0.05}], "in_r²SCAN": {"bader_charge_without_and_with_the_hole_e": [-1.63, -0.92], "correction_for_the_hole's_images_already_included_eV": 2.42}}], "agreement_of_the_functionals": {"shifts_whose_sign_they_agree_on": 3, "shifts_whose_sign_they_disagree_on": 0, "their_mean_span": "0.10 eV, or 13% of the shifts' mean size"}, "clean_face's_top_atoms'_binding_energies_in_r²SCAN_eV": ["O bonded to H and Si, 0.3 Å deep: 538.32", "Si bonded to 4 O, 1.0 Å deep: 108.69", "O bonded to 2 Si, 1.5 Å deep: 538.17", "O bonded to 2 Si, 2.3 Å deep: 538.12", "Si bonded to 4 O, 2.8 Å deep: 108.73"], "structure": {"about": "In Å, with z along the outward normal. The atoms with lines are numbered, and the rest of the species and the slab's nearest atoms follow.", "cell_ang": [[12.878, 0.0, 0.0], [-6.439, 11.153, 0.0], [0.0, 0.0, 22.0]], "atoms": ["Si1 0.00 0.00 0.00", "O2 0.72 0.37 -1.45", "H -0.63 -1.34 -0.06", "H -0.98 1.07 0.29", "H 1.06 0.00 1.04", "Si 1.53 -0.51 -2.56", "H 0.90 2.17 -1.72", "O 2.76 0.39 -3.10", "O 0.55 -0.81 -3.81", "O 2.25 -1.78 -1.87", "O 1.30 3.05 -1.88", "O -2.53 -0.19 -1.88", "H -2.96 -1.05 -1.72", "H 1.84 -2.67 -1.72", "O -3.16 -2.84 -1.55", "O -0.97 -2.75 -3.05", "O -1.88 1.98 -3.07"]}, "run_times": ["the ground state of a slab in VASP, in PBEsol and then r²SCAN and then HSE06, with its answer to a field (150 atoms): 1,501 s on 16 vCPUs (Intel Xeon).", "a core hole of a slab in VASP, in PBEsol and then r²SCAN and then HSE06, 2 runs (150 atoms): 1,135 to 1,225 s each on 16 vCPUs (AMD EPYC)."]}